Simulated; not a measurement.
{"reaction": "Al(CF3)Cl2 → Al(CF3)Cl + Cl", "what": "Loss of Cl from dichloro(trifluoromethyl)aluminium as a radical, in the gas", "ligands": {"CF3": "trifluoromethyl"}, "about": "Each species is calculated as one uncharged molecule in vacuum, in its lowest form found, whatever its form in a real solid, liquid or vapour. Molecules are chosen to fill series, and some have never been made.", "series": ["Loss of Cl from M(CF3)Cl2 as a radical, in the gas", "Loss of X from Al(CF3)X2 as a radical, in the gas", "Loss of Cl from AlCl2Z as a radical, in the gas"], "method": {"program": "The DFT code, in Gaussian basis sets, with all electrons and scalar relativity (X2C).", "structures": "Shapes, conformers and spins were searched with the learned potential OrbMol-v2. The lowest few of each spin were then relaxed in PBE0-D3(BJ), which also gave the harmonic vibrations. That used x2c-TZVPPall on C and H, and the energies' basis on other atoms.", "energies": "Single points on those structures, each with a search for lower electronic states, in x2c-TZVPPall (quadruple zeta from K on) with added diffuse functions, and with no counterpoise correction. Open shells are unrestricted, and so is a singlet where that lowers it. Each species has the spin that is lowest in ωB97M-V, which is the main method. ωB97M(2) is a double hybrid.", "CCSD(T)": "On restricted Hartree–Fock orbitals, in x2c-TZVPPall, plus MP2's change on going to x2c-QZVPPall with added diffuse functions. Hf to Hg instead have cc-pwCVTZ-PP and cc-pwCVQZ-PP, with core potentials. The valence is correlated, with any shells just under it, and the rest is frozen. It isn't extrapolated to a complete basis.", "thermal_terms": "An ideal gas at 1 bar, of rigid rotors with PBE0-D3(BJ)'s unscaled harmonic vibrations. The entropy of modes under about 100 cm⁻¹ is damped by Grimme's formula. Only one conformer counts, so entropies and free energies of floppy molecules are rough. All the methods share these terms, and the spin–orbit shift.", "charges_and_bond_orders": "Intrinsic charges and spin populations come from the DFT code's own form of intrinsic atomic orbitals, and bond orders are Wiberg–Mayer indices in similar orbitals.", "spin_orbit_coupling": "Only degenerate radicals' first-order lowering is counted, from their PBE0 orbitals, or for a free atom from the DFT code's built-in PBE atom."}, "check_against_measurements": "This reaction counts as unchecked, as the check had too few cases like it. On 36 measured main-group bond enthalpies (nearly all to H, halogens or alkyls, and none of them to Ga or In), ωB97M-V is off by a mean of 10 kJ/mol (3.1%), and passes the marks that were set beforehand.", "check_of_the_search": "Of 139 random reactions that were searched again, with 2.5 times the effort and other random starts, 0 of 263 species and 2 of 32 saddles came out over 4 kJ/mol lower. The largest fall in a barrier was 41 kJ/mol (13%). The reaction enthalpies moved by a mean of 0.1 kJ/mol (0.04%). That leaves out 1 whose repeat hadn't ended.", "products_less_reactants": {"enthalpy_at_298_K_kJ_per_mol": {"ωB97M-V": 491.0, "PBE0-D3(BJ)": 472.0, "r²SCAN-D4": 477.1, "ωB97M(2)": 484.4, "CCSD(T)": 483.1}, "agreement": "The 5 values agree on its sign. They span 19 kJ/mol, or 4% of ωB97M-V's.", "its_parts_kJ_per_mol": {"ωB97M-V electronic energy": 498.1, "spin–orbit shift": -3.7, "PBE0-D3(BJ) zero-point energy": -5.8, "heating to 298 K": 2.4}, "PBE0-D3(BJ)_entropy_at_298_K_J_per_mol_K": 138, "ωB97M-V_Gibbs_energy_at_1_bar_kJ_per_mol": {"298 K": 450, "500 K": 421, "700 K": 393}, "D3(BJ)_dispersion's_part_of_PBE0's_value_kJ_per_mol": 4.4}, "the_broken_bond_in_PBE0-D3(BJ)": {"ligand": "Cl", "distances_Å": {"Al–Cl": 2.067}, "bond_order": 0.99, "relaxed_force_constant_N_per_m": 284, "ligand's_intrinsic_charge_e": -0.34, "ligand's_Bader_charge_e": -0.8, "electronic_energy_to_part_the_unrelaxed_fragments_kJ_per_mol": 481, "their_relaxation_afterwards_kJ_per_mol": {"the rest": -3, "the ligand": 0}}, "ceilings_on_the_rate": {"method": "A rough ceiling, as no path was searched: the equilibrium constant, times the rate at which the two products would rejoin if every collision of hard spheres 5 Å across did so, and at most kT/h. A barrier to rejoining, a change of spin or the need to line up makes the real rate lower, perhaps by powers of ten. It's the forward rate alone, in the high-pressure limit, so a small molecule at a reactor's pressure can be far slower, and a surface far faster. The rates aren't checked against measurements, and an error of 10 kJ/mol changes one 8-fold at 300 °C. The methods share their entropies, whose error can be tenfold too, and isn't in the spread.", "200 °C": {"log10_of_the_rate_per_s": {"ωB97M-V": -37.1, "PBE0-D3(BJ)": -35.0, "r²SCAN-D4": -35.6, "ωB97M(2)": -36.4, "CCSD(T)": -36.2}, "spread_across_methods_in_powers_of_ten": 2.1, "in_ωB97M-V": {"set_by": "the products' parting", "ΔH_kJ_per_mol": 491, "log10_of_the_prefactor_of_exp(−ΔH/RT)_per_s": 17.1}}, "300 °C": {"log10_of_the_rate_per_s": {"ωB97M-V": -27.6, "PBE0-D3(BJ)": -25.9, "r²SCAN-D4": -26.4, "ωB97M(2)": -27.0, "CCSD(T)": -26.9}, "spread_across_methods_in_powers_of_ten": 1.7, "in_ωB97M-V": {"set_by": "the products' parting", "ΔH_kJ_per_mol": 491, "log10_of_the_prefactor_of_exp(−ΔH/RT)_per_s": 17.1}}, "400 °C": {"log10_of_the_rate_per_s": {"ωB97M-V": -21.0, "PBE0-D3(BJ)": -19.5, "r²SCAN-D4": -19.9, "ωB97M(2)": -20.5, "CCSD(T)": -20.4}, "spread_across_methods_in_powers_of_ten": 1.5, "in_ωB97M-V": {"set_by": "the products' parting", "ΔH_kJ_per_mol": 491, "log10_of_the_prefactor_of_exp(−ΔH/RT)_per_s": 17.1}}}, "species": [{"species": "Al(CF3)Cl2", "name": "dichloro(trifluoromethyl)aluminium", "formula": "CAlCl2F3", "spin": "singlet", "starts_relaxed": {"by the learned potential": 24, "by DFT, until clearly higher": 4}, "in_PBE0-D3(BJ)": {"bonds_to_the_centre": [{"ligand": "CF3", "count": 1, "distances_Å": {"Al–C": 2.014}, "bond_order": 0.72, "relaxed_force_constant_N_per_m": 210, "ligand's_intrinsic_charge_e": -0.35}, {"ligand": "Cl", "count": 2, "distances_Å": {"Al–Cl": 2.067}, "bond_order": 0.99, "relaxed_force_constant_N_per_m": 284, "ligand's_intrinsic_charge_e": -0.34}], "angles_degrees": {"C–Al–Cl": [119], "Cl–Al–Cl": [122]}, "centre's_charge_e": {"intrinsic": 1.03, "Bader": 2.36}, "dipole_moment_D": 1.18, "highest_filled_level_eV": -9.38, "orbital_gap_eV": 7.57, "zero_point_energy_kJ_per_mol": 44.4, "entropy_at_298_K_J_per_mol_K": 388, "strongest_harmonic_infrared_bands_[cm⁻¹,km/mol]": [[531, 124], [636, 178], [1085, 211], [1114, 209], [1200, 169]], "atoms_Å": "Al 0.000 0.000 0.000; F -2.499 0.233 1.227; C -1.234 0.660 1.450; F -0.888 0.215 2.672; F -1.289 2.002 1.527; Cl 0.352 1.207 -1.641; Cl 0.840 -1.879 0.193"}}, {"species": "Al(CF3)Cl", "name": "chloro(trifluoromethyl)aluminium", "formula": "CAlClF3", "spin": "doublet", "⟨S²⟩_in_ωB97M-V": 0.752, "starts_relaxed": {"by the learned potential": 24, "by DFT, until clearly higher": 5}, "in_PBE0-D3(BJ)": {"bonds_to_the_centre": [{"ligand": "CF3", "count": 1, "distances_Å": {"Al–C": 2.06}, "bond_order": 0.74, "relaxed_force_constant_N_per_m": 165, "ligand's_intrinsic_charge_e": -0.34}, {"ligand": "Cl", "count": 1, "distances_Å": {"Al–Cl": 2.097}, "bond_order": 1.04, "relaxed_force_constant_N_per_m": 247, "ligand's_intrinsic_charge_e": -0.35}], "angles_degrees": {"C–Al–Cl": [113]}, "centre's_charge_e": {"intrinsic": 0.69, "Bader": 1.55}, "centre's_intrinsic_spin_population": 0.79, "dipole_moment_D": 2.2, "highest_filled_level_eV": -6.77, "orbital_gap_eV": 3.35, "zero_point_energy_kJ_per_mol": 38.6, "entropy_at_298_K_J_per_mol_K": 360, "strongest_harmonic_infrared_bands_[cm⁻¹,km/mol]": [[353, 33], [538, 108], [1096, 239], [1106, 222], [1146, 254]], "atoms_Å": "Al 0.000 0.000 0.000; F -0.395 0.542 -2.767; C -0.311 1.239 -1.616; F -1.444 1.960 -1.519; F 0.697 2.122 -1.766; Cl 1.764 -1.125 -0.148"}}, {"species": "Cl", "name": "chlorine atom", "formula": "Cl", "smiles": "[Cl]", "spin": "doublet", "⟨S²⟩_in_ωB97M-V": 0.752}], "run_times": ["search over shapes, conformers and spins, with the learned potential OrbMol-v2, 2 runs (6 to 7 atoms): 19 to 32 s each on 4 vCPUs (AMD EPYC).", "PBE0-D3(BJ) relaxations and vibrations, in the DFT code, 3 runs (1 to 7 atoms): 5 to 295 s each on 4 vCPUs (AMD EPYC, Intel Xeon).", "single points in four functionals, with PBE0's charges and bond orders, in the DFT code, 3 runs (1 to 7 atoms): 7 to 51 s each on 4 vCPUs (AMD EPYC, Intel Xeon).", "CCSD(T) in a triple-zeta basis, and MP2 in a quadruple-zeta one, in the DFT code, 2 runs (6 to 7 atoms): 67 to 137 s each on 8 vCPUs (AMD EPYC).", "CCSD(T) in a triple-zeta basis, and MP2 in a quadruple-zeta one, in the DFT code (1 atoms): 4 s on 4 vCPUs (AMD EPYC).", "PBE0-D3(BJ) single points of the two unrelaxed fragments, in the DFT code (6 atoms): 7 s on 4 vCPUs (AMD EPYC)."]}